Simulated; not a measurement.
{"formula": "Hf2CuSi2", "space_group": "C2/m", "property": "orbital make-up of the electronic states", "method": {"name": "r²SCAN, with Löwdin's projections of the states", "program": "our DFT code", "known_error": "In our tests on 61 crystals, our DFT code and VASP agreed within 0.05 eV on a centre and 1 point on a share nine times in ten, but another choice of orbitals often changes a share by 10 to 60% of itself, and typically moves a centre by 0.1 eV, or by 0.3 for an early metal's d and 0.7 for a metal's p."}, "notes": ["Our DFT code projects the states on free atoms' orbitals, made orthogonal by Löwdin's method, and our own script averages over energy, so counts and shares are approximate.", "A shell's centre is the mean energy of the middle 80% of its filled states, over all its element's atoms, and its marks are the means around their 10% and 90% points. Its count includes its share of the bonds, so a formally empty shell has one too.", "Energies are from the Fermi level, and states are counted down to −12 eV, or −17 for Hf 5d and Si 3p. A shell may have gaps between its marks, so its centre is a mean and needn't be a level. Weight in a distant band can pull a mark far out, and the centre too.", "Densities of states are of both spins, and are converged to about 5%, except beside narrow peaks and in dips. Those at the Fermi level are averaged over about 0.1 eV, so beside a steep edge they take in its tail.", "The rest of the states lies in shells that aren't named, such as most elements' outer s, or in no orbital, as between the atoms. Most metals' empty p shells aren't projected on, so their neighbours' counts and shares take in part of that weight.", "These states are calculated without spin–orbit coupling, which would split Hf 5d."], "values": {"filled_shells": {"Hf 5d": {"electrons_per_atom": 3.3, "centre_eV": -2.53, "lower_mark_eV": -7.1, "upper_mark_eV": -0.4}, "Cu 3d": {"electrons_per_atom": 9.6, "centre_eV": -4.25, "lower_mark_eV": -5.2, "upper_mark_eV": -2.8}, "Si 3p": {"electrons_per_atom": 3.1, "centre_eV": -3.88, "lower_mark_eV": -7.3, "upper_mark_eV": -1.5}}, "states_at_the_fermi_level_per_eV_per_atom": 0.36, "mean_states_per_eV_per_atom_in_ranges_from_the_fermi_level": {"−1.5 to 0 eV": 0.5, "−0.3 to 0 eV": 0.45, "0 to 0.3 eV": 0.31, "0 to 1.5 eV": 0.31}, "shares_at_the_fermi_level_percent": {"Hf 5d": 70, "Si 3p": 14, "Cu 3d": 6, "the rest": 9}, "states_at_the_fermi_level_per_eV_per_atom_of_its_element": {"Hf 5d": 0.63, "Cu 3d": 0.1, "Si 3p": 0.13}}, "structure": {"cell": {"a": 9.87, "b": 3.808, "c": 9.469, "beta": 117.54}, "sites": [["Hf", "4i", 0.0078, 0, 0.1769], ["Hf", "4i", 0.1936, 0, 0.6053], ["Cu", "4i", 0.2878, 0, 0.1536], ["Si", "4i", 0.3594, 0, 0.935], ["Si", "4i", 0.4754, 0, 0.6116]], "relaxed_in": "r²SCAN", "starting_structure": "a calculated one from the Alexandria database"}, "ground_state": {"method": "r²SCAN", "program": "our DFT code", "energy_above_hull_meV_per_atom": 9, "magnetic_order": "none"}, "notes_on_the_results": {"notes": ["Within 1.5 eV of the Fermi level the density of states, per eV and atom and averaged over about 0.1 eV, is highest (0.70) at −1.05 eV. Within 1.5 eV of the Fermi level it is lowest (0.19) at +0.70 eV."]}, "run_times": {"this_property": ["Our DFT code, r²SCAN single point with density of states (10 atoms, 10×10×10 k-mesh, 19×19×19 k-mesh for the density of states): 2.0 min on 16 vCPUs (AMD EPYC)."]}}